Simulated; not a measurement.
{"formula": "As2Te3", "space_group": "C2/m", "property": "formation and cohesive energy", "units": {"formation energy": "eV per atom", "cohesive energy": "eV per atom"}, "notes": ["The measured volume is a single paper's, mostly at room temperature, and other papers' can differ from it by 1 or 2%.", "These energies are for 0 K, without zero-point motion, and without spin–orbit coupling unless their method names it.", "The starting structure is a measured one from the Crystallography Open Database, with 10 atoms in the primitive cell.", "A method without structure_from relaxed the crystal itself. Its time sums all of its runs on this crystal, with any search of magnetic orders. A method with structure_from starts from that ground state, whose runs its time leaves out, and so does one with relaxed_again_from, which then relaxes the crystal by its own method. Runs on elements and free atoms, which many crystals share, are mostly left out too. Machines differ, so like runs' times can differ severalfold. K-points are counted before symmetry."], "caution": "Some of these results are doubtful; see the notes after them.", "calculated": {"the local density approximation": [{"method": "LDA", "program": "our DFT code", "notes": ["Its PAW files were made for PBE, and in tests two programs' LDA formation energies typically differed by 0.01 eV per atom, and by 0.02 in oxides."], "values": {"formation energy": -0.011}, "volume_above_measured_percent": -5.3, "vCPU_hours": 0.31, "longest_run": "Our DFT code, LDA relaxation (10 atoms, 40 k-points, 6 steps): 29 s on 4 vCPUs (Intel Xeon)"}], "GGAs": [{"method": "AM05", "program": "VASP 6.6.1", "values": {"formation energy": -0.018}, "volume_above_measured_percent": 0.1}, {"method": "BLYP", "program": "our DFT code", "caution": "Some of these results are doubtful; see the notes after them.", "values": {"formation energy": 0.025}, "volume_above_measured_percent": 131.4, "vCPU_hours": 1.2, "longest_run": "Our DFT code, BLYP relaxation (10 atoms, 40 k-points, 23 steps): 75 s on 16 vCPUs (Intel Xeon)"}, {"method": "PBE", "program": "our DFT code", "values": {"formation energy": -0.015}, "volume_above_measured_percent": 8.9, "vCPU_hours": 0.36, "longest_run": "Our DFT code, PBE relaxation (10 atoms, 81 k-points, 10 steps): 34 s on 16 vCPUs (Intel Xeon)"}, {"method": "PBEsol", "program": "our DFT code", "values": {"formation energy": -0.014}, "volume_above_measured_percent": -2.6, "vCPU_hours": 0.42, "longest_run": "Our DFT code, PBEsol relaxation (10 atoms, 81 k-points, 10 steps): 31 s on 16 vCPUs (Intel Xeon)"}, {"method": "revPBE", "program": "our DFT code", "caution": "Some of these results are doubtful; see the notes after them.", "values": {"formation energy": -0.008}, "volume_above_measured_percent": 62.5, "vCPU_hours": 0.46, "longest_run": "Our DFT code, revPBE relaxation (10 atoms, 81 k-points, 21 steps): 41 s on 16 vCPUs (Intel Xeon)"}, {"method": "RPBE", "program": "our DFT code", "caution": "Some of these results are doubtful; see the notes after them.", "values": {"formation energy": 0.008}, "volume_above_measured_percent": 50.2, "vCPU_hours": 0.36, "longest_run": "Our DFT code, RPBE relaxation (10 atoms, 81 k-points, 16 steps): 32 s on 16 vCPUs (Intel Xeon)"}], "GGAs with dispersion forces": [{"method": "BEEF-vdW", "program": "VASP 6.6.1", "values": {"formation energy": 0.01}, "volume_above_measured_percent": 12.0}, {"method": "optB86b-vdW", "program": "VASP 6.6.1", "values": {"formation energy": -0.011}, "volume_above_measured_percent": 0.9}, {"method": "optB88-vdW", "program": "VASP 6.6.1", "values": {"formation energy": -0.006}, "volume_above_measured_percent": 5.3}, {"method": "PBE+D3", "program": "our DFT code", "values": {"formation energy": -0.011}, "volume_above_measured_percent": -3.0, "vCPU_hours": 0.33, "longest_run": "Our DFT code, PBE+D3 single point with band energies (10 atoms, 96 k-points, bands at 140 k-points): 21 s on 16 vCPUs (Intel Xeon)"}, {"method": "rev-vdW-DF2", "program": "VASP 6.6.1", "values": {"formation energy": -0.011}, "volume_above_measured_percent": 1.4}, {"method": "revPBE+D3", "program": "our DFT code", "values": {"formation energy": -0.01}, "volume_above_measured_percent": -6.9, "vCPU_hours": 0.42, "longest_run": "Our DFT code, revPBE+D3 relaxation (10 atoms, 40 k-points, 6 steps): 27 s on 4 vCPUs (Intel Xeon)"}, {"method": "rVV10", "program": "VASP 6.6.1", "values": {"formation energy": 0.0}, "volume_above_measured_percent": 8.2}, {"method": "vdW-DF-cx", "program": "VASP 6.6.1", "values": {"formation energy": -0.014}, "volume_above_measured_percent": -2.3}, {"method": "vdW-DF2", "program": "VASP 6.6.1", "values": {"formation energy": 0.018}, "volume_above_measured_percent": 22.8}, {"method": "vdW-DF3-opt2", "program": "VASP 6.6.1", "values": {"formation energy": -0.011}, "volume_above_measured_percent": 0.5}], "meta-GGAs": [{"method": "LAK", "program": "VASP 6.6.1", "values": {"formation energy": 0.063}, "volume_above_measured_percent": 19.4}, {"method": "MS2", "program": "VASP 6.6.1", "values": {"formation energy": -0.009}, "volume_above_measured_percent": -0.9}, {"method": "OFR2", "program": "VASP 6.6.1", "notes": ["In our tests this functional took one or more elements, which it isn't run on, to energies that seem too low by over 0.1 eV per atom. A compound could do the same."], "values": {"formation energy": -0.014}, "volume_above_measured_percent": 0.7}, {"method": "revTPSS", "program": "VASP 6.6.1", "notes": ["In our tests this functional took one or more elements, which it isn't run on, to energies that seem too low by over 0.1 eV per atom. A compound could do the same."], "values": {"formation energy": -0.024}, "volume_above_measured_percent": 0.8}, {"method": "r²SCAN", "program": "our DFT code", "values": {"formation energy": 0.001, "cohesive energy": 2.51}, "volume_above_measured_percent": 8.7, "vCPU_hours": 0.35, "longest_run": "Our DFT code, r²SCAN single point with band energies (10 atoms, 80 k-points, bands at 141 k-points): 23 s on 16 vCPUs (AMD EPYC)", "notes_on_the_results": {"notes": ["Its formation energy is from black As (space group Cmce, not its usual form) and trigonal Te (space group P3_121)."]}}, {"method": "r²SCAN", "program": "VASP 6.6.1", "values": {"formation energy": -0.004, "cohesive energy": 2.51}, "volume_above_measured_percent": 8.6, "notes_on_the_results": {"notes": ["Its formation energy is from black As (space group Cmce, not its usual form) and trigonal Te (space group P3_121)."]}}, {"method": "r²SCAN+D3", "program": "our DFT code", "values": {"formation energy": -0.002}, "volume_above_measured_percent": 3.0, "vCPU_hours": 0.67, "longest_run": "Our DFT code, r²SCAN+D3 single point (10 atoms, 36 k-points, spin-polarised): 47 s on 4 vCPUs (Intel Xeon)"}, {"method": "r²SCAN+D4", "program": "our DFT code", "values": {"formation energy": -0.003}, "volume_above_measured_percent": 4.3, "vCPU_hours": 0.29, "H100_GPU_hours": 0.00096, "longest_run": "Our DFT code, r²SCAN+D4 single point with band energies (10 atoms, 96 k-points, bands at 86 k-points): 35 s on 4 vCPUs (Intel Xeon Platinum 8488C)"}, {"method": "r²SCAN+rVV10", "program": "our DFT code", "values": {"formation energy": -0.007, "cohesive energy": 2.73}, "volume_above_measured_percent": 3.3, "vCPU_hours": 0.41, "longest_run": "Our DFT code, r²SCAN+rVV10 relaxation (10 atoms, 81 k-points, 10 steps): 37 s on 16 vCPUs (AMD EPYC)"}, {"method": "SCAN", "program": "VASP 6.6.1", "values": {"formation energy": -0.004}, "volume_above_measured_percent": 4.5}, {"method": "r²SCAN+rVV10, corrected for spin–orbit coupling", "program": "our DFT code", "structure_from": "r²SCAN+rVV10", "spin_orbit_shift_from": {"formation energy": "r²SCAN+rVV10+SOC in our DFT code"}, "values": {"formation energy": -0.003}, "H100_GPU_hours": 0.0019, "longest_run": "Our DFT code, r²SCAN+rVV10+SOC single point with band energies (10 atoms, 48 k-points, with a search for the band edges over many further k-points): 4 s on one H100 GPU"}, {"method": "r²SCAN, corrected for spin–orbit coupling", "program": "our DFT code", "structure_from": "r²SCAN", "spin_orbit_shift_from": {"formation energy": "r²SCAN+SOC in our DFT code"}, "values": {"formation energy": 0.005}, "vCPU_hours": 0.053, "longest_run": "Our DFT code, r²SCAN+SOC single point with band energies (10 atoms, 40 k-points, bands at 13 k-points): 12 s on 16 vCPUs (AMD EPYC)", "notes_on_the_results": {"notes": ["Its formation energy is from black As (space group Cmce, not its usual form) and trigonal Te (space group P3_121)."]}}], "hybrid functionals": [{"method": "B3LYP", "program": "our DFT code", "caution": "Some of these results are doubtful; see the notes after them.", "values": {"formation energy": 0.065}, "volume_above_measured_percent": 121.4, "vCPU_hours": 7.4, "longest_run": "Our DFT code, B3LYP relaxation (10 atoms, 36 k-points, 28 steps): 17 min on 16 vCPUs (Intel Xeon)"}, {"method": "HSE06+D3", "program": "our DFT code", "values": {"formation energy": -0.007}, "volume_above_measured_percent": -6.3, "vCPU_hours": 1.8, "longest_run": "Our DFT code, HSE06 single point with band energies (10 atoms, 60 k-points, bands at 10 k-points): 87 s on 16 vCPUs (Intel Xeon)"}, {"method": "HSEsol", "program": "our DFT code", "values": {"formation energy": -0.012}, "volume_above_measured_percent": -0.8, "vCPU_hours": 8.2, "longest_run": "Our DFT code, HSEsol relaxation (10 atoms, 36 k-points, 9 steps): 20 min on 16 vCPUs (Intel Xeon)"}, {"method": "PBE0", "program": "our DFT code", "values": {"formation energy": 0.015}, "volume_above_measured_percent": 7.5, "vCPU_hours": 1.7, "longest_run": "Our DFT code, PBE0 relaxation (10 atoms, 36 k-points, 9 steps): 2.3 min on 16 vCPUs (AMD EPYC)"}, {"method": "r²SCAN0", "program": "our DFT code", "values": {"formation energy": 0.031}, "volume_above_measured_percent": 9.3, "vCPU_hours": 1.6, "longest_run": "Our DFT code, r²SCAN0 relaxation (10 atoms, 36 k-points, 8 steps): 2.2 min on 16 vCPUs (AMD EPYC)"}, {"method": "r²SCANh", "program": "our DFT code", "values": {"formation energy": 0.013}, "volume_above_measured_percent": 8.9, "vCPU_hours": 1.8, "longest_run": "Our DFT code, r²SCANh relaxation (10 atoms, 36 k-points, 10 steps): 99 s on 16 vCPUs (AMD EPYC)"}]}, "notes_on_the_results": {"notes_on_several_methods": [{"methods": ["BLYP", "revPBE", "RPBE", "B3LYP"], "note": "Its relaxation moved far from the starting structure, so its bonding may differ from the real crystal's."}, {"methods": ["BLYP", "revPBE", "RPBE", "B3LYP"], "note": "Its layers, chains or molecules are all but unbound in this functional, so its volume probably depends on where the relaxation stopped."}]}}